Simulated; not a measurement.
{"formula": "SrCuIn5", "space_group": "P4/mmm", "property": "optical response and colour of a metal", "method": {"name": "r²SCAN", "program": "dft", "known_error": "In our tests on 21 metals, its reflectance near 633 nm missed the measured one by 4 percentage points in the median, but by 19 to 28 in copper, TiN and AuAl₂, and in an earlier test by 38 in VN."}, "notes": ["The spectrum is that of independent particles, without local fields or spin–orbit coupling. The free electrons' damping isn't calculated, but taken as 0.1 eV. The transitions between bands are smeared by 0.1 eV, and their lifetimes, which would smooth peaks and dips, are left out.", "A reflectance is a flat surface's at normal incidence, and the colour is that of its mirror reflection in daylight. They and ε are means over polarisations. The film is free-standing and has that mean ε, and the sunlight is AM1.5G. The sphere is far smaller than the wavelength, and a value for a range is a mean over photon energy.", "The lowest plasmon is taken as the first energy at which ε₁ rises through zero with an ε₂ under 2, or under 5 if that zero is sharp. The strongest peak of energy loss can lie far higher. Over 8 eV ε₁ often grazes zero, so the plasmon can be many eV wide, and another zero could have counted. Its energy hasn't been tested against measurement."], "values": {"unscreened_plasma_energy_of_free_electrons_eV": 6.13, "least_unscreened_plasma_energy_over_polarisations_eV": 5.56, "polarisation_of_plasmon_and_onset": "across c", "lowest_plasmon_eV": 11.38, "interband_onset_eV": null, "reflectance_percent": {"450 nm": 73, "550 nm": 78, "633 nm": 78, "650 nm": 78}, "permittivity_at_633_nm": {"ε1": -23, "ε2": 21}, "interband_ε2": {"0.5 eV": 84, "0.75 eV": 63, "1 eV": 44, "1.25 eV": 37, "1.5 eV": 35, "2 eV": 19, "3 eV": 8.3, "5 eV": 3.8}, "plasmonic_quality_−ε1/ε2_at_633_nm": 1.1, "colour_CIELAB": {"L*": 90, "a*": -1, "b*": 3, "C*": 3}, "sunlight_absorbed_by_an_opaque_piece_percent": 23, "daylight_through_a_10_nm_film_percent": 21, "width_of_hyperbolic_range_eV": 0.0, "absorption_of_a_small_sphere_in_water_um2_per_um3": {"400 to 700 nm": 12, "700 to 1350 nm": 2.8}, "mean_interband_ε2_from_800_to_2500_nm": 50}, "structure": {"cell": {"a": 4.76, "c": 7.689}, "sites": [["Sr", "1a", 0, 0, 0], ["Cu", "1b", 0, 0, 0.5], ["In", "1c", 0.5, 0.5, 0], ["In", "4i", 0, 0.5, 0.3066]], "relaxed_in": "r²SCAN", "starting_structure": "a calculated one from the Alexandria database"}, "ground_state": {"method": "r²SCAN", "program": "dft", "energy_above_hull_meV_per_atom": 71, "magnetic_order": "none"}, "notes_on_the_results": {"notes": ["The free electrons' plasma energy is 6.13 eV (6.4 across c and 5.6 along c). The plasmon is given for light polarised across c, where the crystal conducts best. With the transitions between bands, the lowest plasmon lies at 11.38 eV, where that polarisation's ε₁ rises through zero and ε₂, with the free electrons' part, is 0.29.", "For light polarised across c, the ε₂ of the transitions between bands is already over 1 at 0.3 eV, the lowest energy that is looked at, so no onset is given. A clear window, in which it stays under 1 just above the plasmon, is looked for only where the plasmon lies under 5 eV.", "The absorption of a small sphere of it in water has no strong, clear peak between 0.5 and 5 eV, but rises to 135 μm² per μm³ by 5 eV. The sphere's plasmon needs ε₁ near −3.5 and a small ε₂."]}, "run_times": {"this_property": ["r²SCAN single point with independent-particle optics (7 atoms, 384 k-points, 192-point k-mesh for the optics, 103 bands, k·p interpolation between the k-points): 56 s on 4 vCPUs (AMD EPYC)."]}}